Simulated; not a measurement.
{"formula": "Pd6Ge2Sb", "space_group": "P-62m", "property": "optical response and colour of a metal", "method": {"name": "r²SCAN", "program": "dft", "known_error": "In our tests on 21 metals, its reflectance near 633 nm missed the measured one by 4 percentage points in the median, but by 19 to 28 in copper, TiN and AuAl₂, and in an earlier test by 38 in VN."}, "notes": ["The spectrum is that of independent particles, without local fields or spin–orbit coupling. The free electrons' damping isn't calculated, but taken as 0.1 eV. The transitions between bands are smeared by 0.1 eV, and their lifetimes, which would smooth peaks and dips, are left out.", "A reflectance is a flat surface's at normal incidence, and the colour is that of its mirror reflection in daylight. They and ε are means over polarisations. The film is free-standing and has that mean ε, and the sunlight is AM1.5G. The sphere is far smaller than the wavelength, and a value for a range is a mean over photon energy.", "The lowest plasmon is taken as the first energy at which ε₁ rises through zero with an ε₂ under 2, or under 5 if that zero is sharp. The strongest peak of energy loss can lie far higher. Over 8 eV ε₁ often grazes zero, so the plasmon can be many eV wide, and another zero could have counted. Its energy hasn't been tested against measurement."], "values": {"unscreened_plasma_energy_of_free_electrons_eV": 4.26, "least_unscreened_plasma_energy_over_polarisations_eV": 4.14, "polarisation_of_plasmon_and_onset": "none, as they are those of the mean ε", "lowest_plasmon_eV": 14.96, "interband_onset_eV": null, "reflectance_percent": {"450 nm": 52, "550 nm": 58, "633 nm": 58, "650 nm": 58}, "permittivity_at_633_nm": {"ε1": -2.1, "ε2": 23}, "interband_ε2": {"0.5 eV": 59, "0.75 eV": 39, "1 eV": 43, "1.25 eV": 29, "1.5 eV": 23, "2 eV": 22, "3 eV": 11, "5 eV": 7.1}, "plasmonic_quality_−ε1/ε2_at_633_nm": 0.09, "colour_CIELAB": {"L*": 81, "a*": -2, "b*": 5, "C*": 5}, "sunlight_absorbed_by_an_opaque_piece_percent": 40, "daylight_through_a_10_nm_film_percent": 22, "width_of_hyperbolic_range_eV": 0.0, "absorption_of_a_small_sphere_in_water_um2_per_um3": {"400 to 700 nm": 18, "700 to 1350 nm": 5.4}, "mean_interband_ε2_from_800_to_2500_nm": 37}, "structure": {"cell": {"a": 7.057, "c": 3.314}, "sites": [["Pd", "3f", 0.2996, 0, 0], ["Pd", "3g", 0.6202, 0, 0.5], ["Ge", "2c", "1/3", "2/3", 0], ["Sb", "1b", 0, 0, 0.5]], "relaxed_in": "r²SCAN", "starting_structure": "a calculated one from the Alexandria database"}, "ground_state": {"method": "r²SCAN", "program": "dft", "energy_above_hull_meV_per_atom": 36, "magnetic_order": "none"}, "notes_on_the_results": {"notes": ["The free electrons' plasma energy is 4.26 eV (4.1 across c and 4.5 along c). The mean ε₁ first rises through zero at 3.68 eV, but with an ε₂ of 8.3 that is too damped to count as a plasmon. The lowest zero that is sharp, or has little loss, is the plasmon at 14.96 eV.", "The mean ε₂ of the transitions between bands is already over 1 at 0.3 eV, the lowest energy that is looked at, so no onset is given. A clear window, in which it stays under 1 just above the plasmon, is looked for only where the plasmon lies under 5 eV.", "At 633 nm, by axis, ε is −5.1 + 23i across c and 3.9 + 24i along c. Depending on the polarisation, it reflects 60% across c and 54% along c, a contrast of 6 points.", "The absorption of a small sphere of it in water has no strong, clear peak between 0.5 and 5 eV, but rises to 65 μm² per μm³ by 5 eV. The sphere's plasmon needs ε₁ near −3.5 and a small ε₂.", "From 4.82 eV to 6.67 eV, ε₁ is negative for one polarisation and positive for another, and that is the widest of several such stretches. But to count as hyperbolic it has to be larger in size than ε₂ in both, and no such range is 0.05 eV wide. Within that stretch it comes nearest at 5.72 eV, where ε is −0.69 + 6.5i across c and 1.2 + 6.7i along c."]}, "run_times": {"this_property": ["r²SCAN single point with independent-particle optics (9 atoms, 468 k-points, 151 bands, k·p interpolation between the k-points): 1.9 min on 4 vCPUs (AMD EPYC)."]}}